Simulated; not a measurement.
{"formula": "Rh3PtB2", "space_group": "Pm", "property": "orbital make-up of the electronic states", "method": {"name": "r²SCAN, with Löwdin's projections of the states", "program": "our DFT code", "known_error": "In our tests on 61 crystals, our DFT code and VASP agreed within 0.05 eV on a centre and 1 point on a share nine times in ten, but another choice of orbitals often changes a share by 10 to 60% of itself, and typically moves a centre by 0.1 eV, or by 0.3 for an early metal's d and 0.7 for a metal's p."}, "notes": ["Our DFT code projects the states on free atoms' orbitals, made orthogonal by Löwdin's method, and our own script averages over energy, so counts and shares are approximate.", "A shell's centre is the mean energy of the middle 80% of its filled states, over all its element's atoms, and its marks are the means around their 10% and 90% points. Its count includes its share of the bonds, so a formally empty shell has one too.", "Energies are from the Fermi level, and states are counted down to −12 eV, or −17 for B 2p. A shell may have gaps between its marks, so its centre is a mean and needn't be a level. Weight in a distant band can pull a mark far out, and the centre too.", "Densities of states are of both spins, and are converged to about 5%, except beside narrow peaks and in dips. Those at the Fermi level are averaged over about 0.1 eV, so beside a steep edge they take in its tail.", "The rest of the states lies in shells that aren't named, such as most elements' outer s, or in no orbital, as between the atoms. Most metals' empty p shells aren't projected on, so their neighbours' counts and shares take in part of that weight.", "These states are calculated without spin–orbit coupling, which would split Pt 5d."], "values": {"filled_shells": {"Rh 4d": {"electrons_per_atom": 8.2, "centre_eV": -2.77, "lower_mark_eV": -5.8, "upper_mark_eV": -0.6}, "Pt 5d": {"electrons_per_atom": 8.8, "centre_eV": -3.84, "lower_mark_eV": -6.6, "upper_mark_eV": -1.1}, "B 2p": {"electrons_per_atom": 2.4, "centre_eV": -4.7, "lower_mark_eV": -6.5, "upper_mark_eV": -1.8}}, "states_at_the_fermi_level_per_eV_per_atom": 0.61, "mean_states_per_eV_per_atom_in_ranges_from_the_fermi_level": {"−1.5 to 0 eV": 1.04, "−0.3 to 0 eV": 0.63, "0 to 0.3 eV": 0.52, "0 to 1.5 eV": 0.34}, "shares_at_the_fermi_level_percent": {"Rh 4d": 77, "Pt 5d": 13, "B 2p": 4, "the rest": 5}, "states_at_the_fermi_level_per_eV_per_atom_of_its_element": {"Rh 4d": 0.94, "Pt 5d": 0.48, "B 2p": 0.079}}, "structure": {"cell": {"a": 4.521, "b": 3.222, "c": 5.01, "beta": 90.45}, "sites": [["Rh", "1a", 0, 0, 0], ["Rh", "1a", 0.2314, 0, 0.5086], ["Rh", "1b", 0.499, 0.5, 0.035], ["Pt", "1b", 0.7345, 0.5, 0.5292], ["B", "1a", 0.589, 0, 0.785], ["B", "1b", 0.0989, 0.5, 0.2549]], "relaxed_in": "r²SCAN", "starting_structure": "a calculated one from the Open Quantum Materials Database"}, "ground_state": {"method": "r²SCAN", "program": "our DFT code", "energy_above_hull_meV_per_atom": 18, "magnetic_order": "none"}, "notes_on_the_results": {"notes": ["Within 1.5 eV of the Fermi level the density of states, per eV and atom and averaged over about 0.1 eV, is highest (1.46) at −1.15 eV. Within 1.5 eV of the Fermi level it is lowest (0.27) at +0.95 eV."]}, "run_times": {"this_property": ["Our DFT code, r²SCAN single point with density of states (6 atoms, 616 k-points, 3,900-point k-mesh for the density of states): 37 s on 16 vCPUs (AMD EPYC)."]}}